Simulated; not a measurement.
{"formula": "Mg6Rh5Ga", "space_group": "Immm", "property": "plasma frequency and Fermi velocity", "method": {"name": "r²SCAN", "program": "The DFT code and BoltzTraP2 26.3.1", "known_error": "In our tests on 28 metals, its plasma frequencies missed the measured ones by 13% in the median and were mostly too high, most of all in the magnets Fe and FeSn, at 1.7 and 2.6 times the measured."}, "notes": ["BoltzTraP2 interpolated the bands from 454 irreducible k-points. The sums over the Fermi surface are at 300 K, without spin–orbit coupling. The plasma frequency is Drude's, unscreened. All electrons are taken to have one mean free path λ, which isn't calculated. Correlations that make electrons heavier are left out."], "values": {"plasma_frequency_eV": 4.29, "rms_fermi_velocity_1e5_m_per_s": 6.45, "resistivity_times_mean_free_path_1e-16_ohm_m2": 18.6, "lowest_plasma_frequency_eV": 3.77, "highest_plasma_frequency_eV": 4.71, "resistivity_times_mean_free_path_along_best_axis_1e-16_ohm_m2": 16.1, "resistivity_times_mean_free_path_along_worst_axis_1e-16_ohm_m2": 23.7}, "structure": {"cell": {"a": 4.349, "b": 6.411, "c": 12.954}, "sites": [["Mg", "4g", 0, 0.2257, 0], ["Mg", "8l", 0, 0.2622, 0.3269], ["Rh", "2b", 0, 0.5, 0.5], ["Rh", "4i", 0, 0, 0.1695], ["Rh", "4j", 0.5, 0, 0.3491], ["Ga", "2c", 0.5, 0.5, 0]], "relaxed_in": "r²SCAN", "starting_structure": "a calculated one from the Alexandria database"}, "ground_state": {"method": "r²SCAN", "program": "dft", "energy_above_hull_meV_per_atom": 47, "magnetic_order": "none"}, "notes_on_the_results": {"notes": ["The plasma frequency is 4.71 eV along a, 4.34 along c and 3.77 along b, with a root mean square of 4.29. On their own k-mesh, these sums have 0.25 states per eV and atom at the Fermi level.", "The resistivity times λ is 16.1 × 10⁻¹⁶ Ω m² along a, 17.5 along c and 23.7 along b, with a harmonic mean of 18.6."]}, "run_times": {"this_property": ["r²SCAN single point with band energies, 5 runs (12 atoms, 243 k-points): from 7 s (bands at 77 k-points) to 20 s (bands at 320 k-points) on 16 vCPUs (AMD EPYC), summing to 61 s.", "BoltzTraP2, band interpolation and Boltzmann transport, 3 runs (12 atoms, 5 bands): from 8 s (77 irreducible k-points) to 13 s (454 irreducible k-points) on 4 vCPUs (Intel Xeon), summing to 32 s.", "Together these used 18 vCPU-minutes."]}}